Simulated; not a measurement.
{"formula": "LiHfNiGa", "space_group": "F-43m", "property": "orbital make-up of the electronic states", "method": {"name": "r²SCAN, with Löwdin's projections of the states", "program": "our DFT code", "known_error": "In our tests on 61 crystals, our DFT code and VASP agreed within 0.05 eV on a centre and 1 point on a share nine times in ten, but another choice of orbitals often changes a share by 10 to 60% of itself, and typically moves a centre by 0.1 eV, or by 0.3 for an early metal's d and 0.7 for a metal's p."}, "notes": ["Our DFT code projects the states on free atoms' orbitals, made orthogonal by Löwdin's method, and our own script averages over energy, so counts and shares are approximate.", "A shell's centre is the mean energy of the middle 80% of its filled states, over all its element's atoms, and its marks are the means around their 10% and 90% points. Its count includes its share of the bonds, so a formally empty shell has one too.", "Energies are from the valence-band top, and states are counted down to −12 eV, or −17 for Hf 5d, Ga 4s and Ga 4p. A shell may have gaps between its marks, so its centre is a mean and needn't be a level. Weight in a distant band can pull a mark far out, and the centre too.", "The shares of the highest filled and the lowest empty state are means over any states that are degenerate with them. Those within 0.3 eV can differ, since a flatter band nearby can outweigh that state.", "The rest of the states lies in shells that aren't named, such as most elements' outer s, or in no orbital, as between the atoms. Most metals' empty p shells aren't projected on, so their neighbours' counts and shares take in part of that weight.", "These states are calculated without spin–orbit coupling, which would split Hf 5d.", "The remaining notes are on the crystal's structure and ground state.", "In an intermetallic compound, boride, carbide or silicide of a transition metal, the gap in r²SCAN can be too wide as well as too narrow."], "structure": {"cell": {"a": 6.034}, "sites": [["Li", "4a", 0, 0, 0], ["Hf", "4c", 0.25, 0.25, 0.25], ["Ni", "4b", 0.5, 0.5, 0.5], ["Ga", "4d", 0.75, 0.75, 0.75]], "relaxed_in": "r²SCAN", "starting_structure": "a calculated one from the Alexandria database"}, "values": {"filled_shells": {"Hf 5d": {"electrons_per_atom": 3.3, "centre_eV": -1.86, "lower_mark_eV": -5.3, "upper_mark_eV": -0.3}, "Ni 3d": {"electrons_per_atom": 8.8, "centre_eV": -1.95, "lower_mark_eV": -2.9, "upper_mark_eV": -1.0}, "Ga 4s": {"electrons_per_atom": 1.1, "centre_eV": -6.7, "lower_mark_eV": -8.0, "upper_mark_eV": -3.4}, "Ga 4p": {"electrons_per_atom": 2.9, "centre_eV": -2.28, "lower_mark_eV": -4.6, "upper_mark_eV": -0.4}}, "shares_within_0.3_eV_of_the_valence_band_top_percent": {"Hf 5d": 59, "Ni 3d": 19, "Ga 4p": 16, "the rest": 5}, "shares_within_0.3_eV_of_the_conduction_band_bottom_percent": {"Hf 5d": 43, "Ni 3d": 37, "Ga 4p": 13, "Ga 4s": 1, "the rest": 7}, "shares_of_the_highest_filled_state_percent": {"Hf 5d": 81, "Ga 4p": 11, "Ni 3d": 2, "the rest": 6}, "shares_of_the_lowest_empty_state_percent": {"Ni 3d": 42, "Hf 5d": 39, "Ga 4p": 11, "the rest": 7}}, "ground_state": {"method": "r²SCAN", "program": "our DFT code", "energy_above_hull_meV_per_atom": 0, "magnetic_order": "none"}, "run_times": {"this_property": ["Our DFT code, r²SCAN single point with density of states (4 atoms, 7×7×7 k-mesh, 16×16×16 k-mesh for the density of states): 23 s on 4 vCPUs (Intel Xeon)."]}}